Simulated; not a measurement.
{"formula": "AgNO3", "space_group": "R-3c", "property": "band gap", "method": {"name": "HSE06, without phonons or spin–orbit coupling, but for the values that name the coupling", "program": "dft", "known_error": "In our tests on 80 compounds of Cu or Ag, HSE06 missed the measured gap by 0.35 eV on average, and was usually too narrow."}, "notes": ["Coordinates of k are in the reciprocal axes of the conventional cell."], "structure": {"cell": {"a": 5.154, "c": 17.066}, "sites": [["Ag", "6b", 0, 0, 0], ["N", "6a", 0, 0, 0.25], ["O", "18e", 0.2438, 0, 0.25]], "relaxed_in": "r²SCAN", "starting_structure": "a calculated one from the Alexandria database"}, "values": {"band_gap_eV": 3.37, "gap_type": "indirect", "valence_top_at": "zone-boundary point k = (0, 0.5, 1)", "conduction_bottom_at": "Γ", "least_direct_gap_eV": 3.47, "least_direct_gap_at": "Γ", "band_gap_with_spin_orbit_eV": 3.35}, "ground_state": {"method": "r²SCAN", "program": "dft", "energy_above_hull_meV_per_atom": 8, "band_gap_eV": 2.06, "magnetic_order": "none"}, "notes_on_the_results": {"notes": ["The gap with spin–orbit coupling is HSE06's, less the 0.02 eV that the coupling takes from the gap in r²SCAN on this structure.", "The remaining notes are on the crystal's structure and ground state.", "The crystal lies 8 meV per atom above another structure of this formula, one from the Materials Project in space group Pbca."]}, "run_times": {"this_property": ["HSE06 single point with band energies (10 atoms, 108 k-points, bands at 2 k-points): 17 s on 16 vCPUs (Intel Xeon).", "r²SCAN+SOC single point with band energies (10 atoms, 108 k-points, with a search for the band edges over many further k-points): 6 s on 16 vCPUs (Intel Xeon).", "Together these used 6.1 vCPU-minutes.", "Of these, the runs added for a study of the band edges with spin–orbit coupling (methods run: r²SCAN+SOC) used 96 vCPU-seconds.", "A calculation may also rest on runs that weren't added for it."]}}